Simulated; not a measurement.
{"series": "Core levels of the products of the adsorption of compounds of Co on bare RuAl(110)", "what_changes": "the ligands", "about": "These values are gathered from the members' own records, and the series may have further members that aren't given here. A pair of members is compared in the methods that have both. The methods disagree on it if two put it in opposite orders, each by more than any stated margin, and it's otherwise too close to tell if one is within that margin. Signs are counted likewise. A percentage is null where the mean size is within the margin. Agreement between methods doesn't show that they're right.", "quantities": [{"quantity": "Co 2p3/2 binding energy from the Fermi level, in eV", "methods_and_checks": ["Plane-wave PAW DFT in VASP 6.6.1, as the difference of total energies with and without a core hole, corrected on a surface for the hole's periodic images. Each functional takes the same structure, which r²SCAN+rVV10 in our DFT code relaxed, mostly from a learned potential's proposal. Each element's binding energies are tied to one measured line, so the functionals' agreement on their size shows little, and it's their changes between members that test them. The runs have a frozen core, and on our test molecules r²SCAN's 2p shifts of Al, Si, P and S were on average 6 to 7% larger than all-electron PySCF's, by up to 0.6 eV, and some metals' were off by as large a share or more. A small shift whose initial- and final-state parts nearly cancel can be off by a larger one. A member with unlike atoms of an element gives the sort that its note names. Unless the quantity names an element, that atom can be of another element from one member to the next, as the one that binds comes first. Outside metals each face has its own zero, its vacuum level, so a change of binding energy between faces includes that of their potentials, and spectra wouldn't show it as it stands. Members can differ in their site and coverage, and their own records have the known errors."], "members": [{"member": "Co(CO)3(NO)", "note": "2p3/2 of Co in C2CoNO3, bonded to 2 C and N, and to 2 Al of the surface; its sort is unchecked against measurements", "r²SCAN": 778.7, "RPBE": 778.74, "PBEsol": 778.75}, {"member": "CoCp2", "note": "2p3/2 of Co in C10H8Co, bonded to 10 C, and to Ru of the surface; its sort is unchecked against measurements", "r²SCAN": 779.28, "RPBE": 779.29, "PBEsol": 779.29}], "agreement": {"margin": 0.1, "all methods": {"on_each_member's_sign": {"agree": 2, "disagree": 0}, "on_each_pair's_order": {"agree": 1, "disagree": 0}}, "RPBE against r²SCAN": {"on_each_member's_sign": {"agree": 2, "disagree": 0}, "on_each_pair's_order": {"agree": 1, "disagree": 0}, "mean_difference": 0.025, "mean_absolute_difference_as_percent_of_the_mean_size": 0.0, "mean_absolute_difference_in_changes_between_members_as_percent_of_their_mean_size": 5.2}, "PBEsol against r²SCAN": {"on_each_member's_sign": {"agree": 2, "disagree": 0}, "on_each_pair's_order": {"agree": 1, "disagree": 0}, "mean_difference": 0.03, "mean_absolute_difference_as_percent_of_the_mean_size": 0.0, "mean_absolute_difference_in_changes_between_members_as_percent_of_their_mean_size": 6.9}}}, {"quantity": "C 1s binding energy from the Fermi level, in eV", "methods_and_checks": ["Plane-wave PAW DFT in VASP 6.6.1, as the difference of total energies with and without a core hole, corrected on a surface for the hole's periodic images. Each functional takes the same structure, which r²SCAN+rVV10 in our DFT code relaxed, mostly from a learned potential's proposal. Each element's binding energies are tied to one measured line, so the functionals' agreement on their size shows little, and it's their changes between members that test them. The runs have a frozen core, and on our test molecules r²SCAN's 2p shifts of Al, Si, P and S were on average 6 to 7% larger than all-electron PySCF's, by up to 0.6 eV, and some metals' were off by as large a share or more. A small shift whose initial- and final-state parts nearly cancel can be off by a larger one. A member with unlike atoms of an element gives the sort that its note names. Unless the quantity names an element, that atom can be of another element from one member to the next, as the one that binds comes first. Outside metals each face has its own zero, its vacuum level, so a change of binding energy between faces includes that of their potentials, and spectra wouldn't show it as it stands. Members can differ in their site and coverage, and their own records have the known errors."], "members": [{"member": "Co(CO)3(NO)", "note": "1s of C in C2CoNO3, bonded to O and Co, and to 2 Ru and Al of the surface; its sort is unchecked against measurements", "r²SCAN": 285.3, "RPBE": 285.28, "PBEsol": 285.48}, {"member": "CoCp2", "note": "1s of C in C10H8Co, bonded to 2 C and Co, and to 2 Ru of the surface; its sort is unchecked against measurements", "r²SCAN": 284.39, "RPBE": 284.45, "PBEsol": 284.61}], "agreement": {"margin": 0.1, "all methods": {"on_each_member's_sign": {"agree": 2, "disagree": 0}, "on_each_pair's_order": {"agree": 1, "disagree": 0}}, "RPBE against r²SCAN": {"on_each_member's_sign": {"agree": 2, "disagree": 0}, "on_each_pair's_order": {"agree": 1, "disagree": 0}, "mean_difference": 0.02, "mean_absolute_difference_as_percent_of_the_mean_size": 0.0, "mean_absolute_difference_in_changes_between_members_as_percent_of_their_mean_size": 8.8}, "PBEsol against r²SCAN": {"on_each_member's_sign": {"agree": 2, "disagree": 0}, "on_each_pair's_order": {"agree": 1, "disagree": 0}, "mean_difference": 0.2, "mean_absolute_difference_as_percent_of_the_mean_size": 0.1, "mean_absolute_difference_in_changes_between_members_as_percent_of_their_mean_size": 4.4}}}, {"quantity": "shift from the substrate's own line, of a surface atom that the species has changed, in eV", "methods_and_checks": ["Plane-wave PAW DFT in VASP 6.6.1, as the difference of total energies with and without a core hole, corrected on a surface for the hole's periodic images. Each functional takes the same structure, which r²SCAN+rVV10 in our DFT code relaxed, mostly from a learned potential's proposal. Each element's binding energies are tied to one measured line, so the functionals' agreement on their size shows little, and it's their changes between members that test them. The runs have a frozen core, and on our test molecules r²SCAN's 2p shifts of Al, Si, P and S were on average 6 to 7% larger than all-electron PySCF's, by up to 0.6 eV, and some metals' were off by as large a share or more. A small shift whose initial- and final-state parts nearly cancel can be off by a larger one. A member with unlike atoms of an element gives the sort that its note names. Unless the quantity names an element, that atom can be of another element from one member to the next, as the one that binds comes first. Outside metals each face has its own zero, its vacuum level, so a change of binding energy between faces includes that of their potentials, and spectra wouldn't show it as it stands. Members can differ in their site and coverage, and their own records have the known errors."], "members": [{"member": "Co(CO)3(NO)", "note": "3d5/2 of surface Ru bonded to 6 Al and 4 Ru, and to C of the species; its sort is unchecked against measurements", "r²SCAN": 0.39, "RPBE": 0.36, "PBEsol": 0.36}, {"member": "CoCp2", "note": "3d5/2 of surface Ru bonded to H, 6 Al and 4 Ru, and to C of the species; its sort is unchecked against measurements", "r²SCAN": 0.45, "RPBE": 0.42, "PBEsol": 0.41}], "agreement": {"margin": 0.1, "all methods": {"on_each_member's_sign": {"agree": 2, "disagree": 0}, "on_each_pair's_order": {"agree": 0, "disagree": 0, "too_close_to_tell": 1}}, "RPBE against r²SCAN": {"on_each_member's_sign": {"agree": 2, "disagree": 0}, "on_each_pair's_order": {"agree": 0, "disagree": 0, "too_close_to_tell": 1}, "mean_difference": -0.03, "mean_absolute_difference_as_percent_of_the_mean_size": 7.1, "mean_absolute_difference_in_changes_between_members_as_percent_of_their_mean_size": null}, "PBEsol against r²SCAN": {"on_each_member's_sign": {"agree": 2, "disagree": 0}, "on_each_pair's_order": {"agree": 0, "disagree": 0, "too_close_to_tell": 1}, "mean_difference": -0.035, "mean_absolute_difference_as_percent_of_the_mean_size": 8.3, "mean_absolute_difference_in_changes_between_members_as_percent_of_their_mean_size": null}}}]}